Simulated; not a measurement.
{"formula": "Y2AgBiO6", "space_group": "R3", "property": "dielectric response", "method": {"name": "r²SCAN perturbation theory, at 0 K", "program": "dft", "known_error": "In our tests of r²SCAN on salts of Pb or Bi, without spin–orbit coupling, the static permittivity was typically 17% from the measured one and up to 68% (12 crystals), and no electronic permittivity under 10 was compared with a measurement."}, "notes": ["r²SCAN can greatly overstate the polar distortion of a salt of Pb or Bi, and the frequencies and the static permittivity may then be well off.", "The indices and the reflectance, at normal incidence, hold well below the gap and above the vibrations, and the polarisability is by Clausius and Mossotti's relation. A single permittivity is a mean over directions, and the single index and the reflectance follow from the mean electronic permittivity. The principal indices are listed lowest first, and the birefringence is their spread.", "Tensors have x along a and y in the plane of a and b, and a Born tensor is that of the atom at its site's listed position, with a row for each direction of the field. An element's sites are numbered in the structure's order.", "The listed frequencies are harmonic, at Γ and transverse, with each degenerate set given once. Stability away from Γ wasn't calculated.", "The static permittivity is for a cell that keeps its shape, so it leaves out any part from a piezoelectric strain.", "The remaining notes are on the crystal's structure and ground state.", "r²SCAN puts Cu's and Ag's filled d levels too high, so such a compound's gap is typically 0.8 to 1.5 eV too narrow, and can close."], "caution": "Some of these results are doubtful; see the notes after them.", "values": {"static_permittivity": 14.1, "electronic_permittivity": 4.79, "ionic_permittivity": 9.28, "refractive_index": 2.19, "principal_refractive_indices": [2.15, 2.208, 2.208], "birefringence": 0.057, "reflectance_below_the_gap": 0.139, "electronic_polarisability_Å3_per_formula_unit": 19.7, "static_permittivity_tensor": [[12.7, 0, 0], [0, 12.7, 0], [0, 0, 16.8]], "electronic_permittivity_tensor": [[4.87, 0, 0], [0, 4.87, 0], [0, 0, 4.62]], "born_charges_e": [{"site": "Ag", "mean": 1.26, "tensor": [[1.42, 0.03, 0], [-0.03, 1.42, 0], [0, 0, 0.93]]}, {"site": "Y1", "mean": 3.85, "tensor": [[4.42, 0.02, 0], [-0.02, 4.42, 0], [0, 0, 2.72]]}, {"site": "Y2", "mean": 4.05, "tensor": [[3.66, -0.37, 0], [0.37, 3.66, 0], [0, 0, 4.81]]}, {"site": "Bi", "mean": 4.37, "tensor": [[4.44, -0.16, 0], [0.16, 4.44, 0], [0, 0, 4.25]]}, {"site": "O1", "mean": -2.25, "tensor": [[-2.37, -0.12, -0.68], [-0.29, -2.31, -0.06], [-0.83, -0.29, -2.07]]}, {"site": "O2", "mean": -2.26, "tensor": [[-2.6, 0.48, -0.09], [0.33, -2.01, 0.38], [-0.12, 0.27, -2.17]]}], "infrared_active_frequencies_cm-1": [38, 99, 121, 157, 197, 211, 223, 272, 307, 314, 361, 368, 405, 446, 462, 518, 547, 592], "permittivity_that_each_adds": [1.44, 0.16, 0.01, 0.19, 0.4, 1.18, 0.5, 0.09, 1.91, 0.27, 0.82, 0.55, 1.05, 0.21, 0.21, 0.23, 0.06, 0.0], "other_optical_frequencies_cm-1": [], "highest_polar_longitudinal_frequency_cm-1": 595}, "structure": {"cell": {"a": 5.77, "c": 15.397}, "sites": [["Ag", "3a", 0, 0, 0], ["Y", "3a", 0, 0, 0.2387], ["Y", "3a", 0, 0, 0.7481], ["Bi", "3a", 0, 0, 0.5428], ["O", "9b", 0.0186, 0.3372, 0.1476], ["O", "9b", 0.076, 0.7011, 0.3039]], "relaxed_in": "r²SCAN", "starting_structure": "a calculated one from the Alexandria database"}, "ground_state": {"method": "r²SCAN", "program": "dft", "energy_above_hull_meV_per_atom": 82, "magnetic_order": "none"}, "notes_on_the_results": {"notes": ["The k-mesh may be coarse for the vibrations. It wasn't refined further, since a small error in their forces would change the static permittivity by under 4%.", "The least direct gap is only 1.18 eV in r²SCAN, whose gaps are usually too narrow, and spin–orbit coupling is left out, so the electronic permittivity and the figures that follow from it may be far off.", "Of the 9.28 that the ions add to the mean permittivity, 1.91 comes from the vibration at 307 cm⁻¹ (kinetic energy 88% O), 1.44 from that at 38 cm⁻¹ (80% Ag) and 1.18 from that at 211 cm⁻¹ (66% Y and 32% O). The polar vibrations' mean frequency, weighted by what each adds and taken over inverse squares, is 92 cm⁻¹.", "The lowest optical vibration's kinetic energy is 80% Ag, and the highest one's 99% O."]}, "run_times": {"this_property": ["r²SCAN DFPT Γ-point phonons, permittivity and Born charges with their ground state (10 atoms, 196 k-points, further k-points of its own for the field's response): 59 s on 16 vCPUs (Intel Xeon)."]}}